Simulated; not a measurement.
{"formula": "TlNbOI4", "space_group": "C2", "property": "one free layer's structure and bands, and the energy to peel it off the crystal", "method": {"name": "r²SCAN+rVV10, with HSE06 for the gap that is marked so", "program": "dft", "known_error": "In our tests its exfoliation energies lay within the wide scatter of measurements for three crystals and 35% under the one measurement for a fourth, the gaps of 11 monolayers were on average a fifth narrower than tunnelling spectra give on a substrate (which itself narrows them), and the ionisation energies of three dichalcogenides were within 0.15 eV of the usual values on a substrate, so that with the narrow gaps their affinities came out 0.4 to 0.6 eV too large, while wide-gap BN's ionisation energy was 1.5 eV too small. Those tests were all without HSE06."}, "notes": ["X lies along the layer's a, and Y along its b.", "The layer's other figures leave out spin–orbit coupling.", "The shortest contact between the crystal's layers is I–I.", "The layer was relaxed with about 14 Å of vacuum between its images, keeping its symmetry, and wasn't tested for distortions or unstable vibrations. Its cell is converged to about 0.3% by its stress, with any steps made between relaxations in fixed cells.", "The space group and the ground state are the bulk crystal's, as are the sizes of the errors in the later notes, though their warnings about the method hold for the layer too.", "The remaining notes are on the crystal's structure and ground state.", "With spin–orbit coupling a gap in r²SCAN+rVV10 is usually too narrow, so it needn't be nearer the real one than the gap without."], "caution": "Some of these results are doubtful; see the notes after them.", "values": {"exfoliation_energy_meV_per_Å2": 16.9, "exfoliation_energy_meV_per_atom": 79, "layer_band_gap_eV": 0.78, "layer_gap_is_direct": false, "layer_least_direct_gap_eV": 1.08, "layer_valence_top_at": "Γ", "layer_conduction_bottom_at": "X", "layer_band_gap_hse06_eV": 1.2, "layer_band_gap_with_spin_orbit_eV": 0.61, "layer_ionisation_energy_eV": 6.15, "layer_electron_affinity_eV": 5.37, "layer_magnetic_order": "none", "layer_thickness_between_outermost_nuclei_Å": 3.94, "layer_strain_when_freed_percent": 0.0, "layer_spacing_in_the_crystal_Å": 6.89, "shortest_contact_between_layers_Å": 4.05}, "structure": {"free_layer": {"layer_group_in_its_standard_setting": "pm2m", "cell": {"a": 4.022, "b": 8.156, "gamma": 90.0}, "columns": ["element", "x", "y", "height_Å"], "atoms": [["Tl", 0.0001, 0.0, 0.0], ["Nb", 0.4403, 0.5, 0.0], ["O", 0.0, 0.5, 0.0], ["I", 0.5067, 0.2611, -1.972], ["I", 0.5067, 0.7389, -1.972], ["I", 0.5067, 0.2611, 1.972], ["I", 0.5067, 0.7389, 1.972]], "relaxed_in": "r²SCAN+rVV10"}, "bulk_crystal": {"cell": {"a": 14.389, "b": 4.022, "c": 8.156, "beta": 106.8}, "sites": [["Tl", "2a", 0, 0, 0], ["Nb", "2b", 0, 0.561, 0.5], ["O", "2b", 0, 0.0017, 0.5], ["I", "4c", 0.1414, 0.4936, 0.3314], ["I", "4c", 0.1445, 0.4945, 0.8114]], "relaxed_in": "r²SCAN+rVV10", "starting_structure": "a calculated one, made by putting other elements into a structure from the Materials Project or the Crystallography Open Database and relaxing it with the learned potential PET-OMat"}}, "ground_state": {"method": "r²SCAN+rVV10", "program": "dft", "energy_above_hull_meV_per_atom": 0, "magnetic_order": "none"}, "notes_on_the_results": {"notes": ["Where the edges lie is less sure than the gap, since other valleys may come close.", "In HSE06, by the DFT code, at the same positions and without spin–orbit coupling, the layer's gap is 1.20 eV, indirect by 0.38 eV. The crystal's gap in HSE06 is 0.99 eV.", "In the DFT code's r²SCAN+rVV10, the layer's gap is 0.61 eV with spin–orbit coupling and 0.78 eV without.", "The remaining notes are on the crystal's structure and ground state.", "At its size, the gap in r²SCAN+rVV10 is typically 20 to 40% too narrow, by our tests, and can be under half the real one."]}, "run_times": {"this_property": ["r²SCAN+rVV10 single point, 5 runs (7 atoms): from 16 s (32 k-points, cell with vacuum) to 46 s (192 k-points) on 4 vCPUs (Intel Xeon), summing to 2.4 min.", "r²SCAN+rVV10 single point (7 atoms, 192 k-points): 14 s on 16 vCPUs (Intel Xeon).", "r²SCAN+rVV10 relaxation in a fixed cell, 3 runs (7 atoms, 32 k-points, cell with vacuum): from 15 s to 36 s (both of those: 5 steps) on 16 vCPUs (Intel Xeon), summing to 86 s.", "r²SCAN+rVV10 single point with band energies, 2 runs (7 atoms, 32 k-points, bands at 65 k-points, cell with vacuum): 10 to 21 s each on 16 vCPUs.", "r²SCAN+rVV10 single point with band energies, 2 runs (7 atoms, 32 k-points, bands at 26 k-points, cell with vacuum): 37 to 41 s each on 4 vCPUs (Intel Xeon).", "HSE06 single point with band energies (7 atoms, 30 k-points, bands at 7 k-points): 29 s on 32 vCPUs (Intel Xeon).", "HSE06 single point with band energies (7 atoms, 80 k-points, bands at 5 k-points): 28 s on 16 vCPUs (AMD EPYC).", "HSE06 single point (7 atoms, 30 k-points): 27 s on 32 vCPUs (Intel Xeon).", "HSE06 single point (7 atoms, 80 k-points): 21 s on 16 vCPUs (Intel Xeon).", "r²SCAN+rVV10+SOC single point with band energies, 2 runs (7 atoms, 20 k-points, cell with vacuum): 9 s (with a search for the band edges over many further k-points) and 19 s (bands at 14 k-points) on 16 vCPUs.", "Together these used 1.7 vCPU-hours."]}}